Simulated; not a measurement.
{"material": "amorphous SiO₂/largely crystalline HfO₂ with an oxide layer of 75% Tb and 25% P", "family": "dipole layers between amorphous silica and largely crystalline hafnia", "design": {"dopant": "Tb", "codopant": "P", "share": 25}, "added_cations_1e14_per_cm2": {"P": 1.81, "Tb": 5.44}, "method": "Learned potentials made this structure. NEP89 quenched the two films, and PET-MAD relaxed them, and then, with every mass set to 25 u, melted the middle of the stack at 5000 K, held it at 3200 K for 4.5 ps, cooled it to 1400 K in 9 ps and then to 100 K, and relaxed it. r²SCAN in our DFT code at 500 eV (PAW, Γ point, dipole correction) then relaxed it for up to 12 steps, towards 0.12 eV/Å. Atoms tagged 0 stayed where the potentials put them, and those tagged 2 moved as one body. The undoped stacks' and crystalline oxides' values were calculated beforehand in our DFT code, with the same PAW files. A threshold shift is the vacuum step of a blank, which is the same stack with a layer of HfO₂, less this stack's. The learned potential is poor for open 4f shells, so it melted Y in place of Tb, and only the DFT relaxation tells the two apart. There Tb is trivalent, with its 4f electrons held in the core, so their levels are left out of the gap. In trials with P alone, no chain of bonds joined the silica to the hafnia in 3 of 16 cells. The shift of such a cell is that of two separate faces with the oxide between them, and not of a bonded gate stack.", "check_against_measurements": "This method missed its check: for six elements, differences between mean shifts were 0.32 V off, where 0.25 was allowed and predicting no change gives 0.44. That supports a large change's direction, and not its size. The other quantities are unchecked. No measured shift was compared for P. No measured shift was compared for Tb.", "limits": "There is no silicon channel, gate metal or fixed charge, and the layer was put at the interface by hand. The potentials have no explicit long-range electrostatics. PET-MAD's energies favour large dipoles more than r²SCAN's do, so it probably exaggerates differences between layers. The slab's free faces can set its gap. The melt's height is fixed by an assumed volume for each oxide, which the added thickness mostly repeats.", "note": "This is one small glass. Its step scatters from glass to glass by 0.6 to 1.2 V, depending on the layer, so only the mean of many is a prediction. A state's shares are as our DFT code divides it among the atoms, and another division would give other shares.", "caution": "Some of these results are doubtful; see the notes after them.", "zero_of_the_shifts": "The blank only adds HfO₂ to HfO₂, which should shift nothing, yet its vacuum step lies 0.26 ± 0.05 V from that of the stack with no layer, for an unknown cause. So the zero of these shifts is unsure by about that much, and those from the blank were mostly more negative than the measured ones.", "threshold_shift_of_all_cells_V": {"mean": -0.314, "standard_error": 0.079, "cells": 126, "mean_from_the_stack_with_no_layer": -0.048}, "r2SCAN": {"vacuum_step_hafnia_less_silica_eV": -2.286, "slab_gap_eV": 2.916, "highest_filled_state_shares": {"Si": 0.02, "O": 0.96, "Hf": 0.0, "Tb": 0.02, "P": 0.0}, "lowest_empty_state_shares": {"Si": 0.0, "O": 0.46, "Hf": 0.54, "Tb": 0.0, "P": 0.0}, "threshold_shift_V": 0.264, "largest_force_left_eV_per_angstrom": 0.275, "dopants": {"P": {"effective_coordination_number": 3.89, "oxygen_bond_angstrom": 1.539, "share_of_its_oxygens_on_Si": 0.25, "share_of_its_oxygens_on_Hf": 0.38}, "Tb": {"effective_coordination_number": 5.85, "oxygen_bond_angstrom": 2.319, "share_of_its_oxygens_on_Si": 0.28, "share_of_its_oxygens_on_Hf": 0.72}}, "Si_O_Si_bridges": 43, "oxygens_on_one_Si": 10, "O_O_bonds": 0}, "structure_from_the_learned_potentials": {"cell_angstrom": [10.5, 10.5, 29.0], "elements": "Si O O Si O O Si O O O O O O O O O O O Si Si O Si O O O O Si Si O O Si O O Si Si O Si O Si Si O O O O Si Si O O O O O O O Si Si O O O Si Si Si O O Si O O O Si O O O Si O Hf Hf O Hf O O O Hf O O Hf O O O O O O Hf Hf Hf O O O O Hf O Hf Hf O O Hf Hf O O Hf O Hf Hf O Hf O Hf O Hf O O O O O Hf O O Hf O O O Hf O O O O O O O O O O O Hf O Hf O Tb O O O O O O O Tb P O O Tb O O Tb P O Tb Tb O", "tags": "1101100101110010011011110110010001000101000001111001001000110110100010101112221221122122211212112222111212211222211211112211221211212112212211121111111111111111111111", "positions_angstrom": [[5.398, 9.661, 12.394], [3.755, 6.892, 9.455], [6.627, 9.704, 5.144], [9.746, 2.766, 11.933], [7.047, 6.427, 11.867], [6.718, 4.893, 7.337], [4.509, 2.993, 8.05], [5.894, 2.895, 8.849], [7.6, 8.615, 7.435], [1.63, 0.11, 15.114], [1.953, 4.71, 14.49], [8.856, 9.169, 9.578], [5.556, 5.339, 5.0], [1.045, 4.351, 5.661], [3.911, 9.628, 9.519], [8.348, 3.036, 8.001], [1.243, 9.675, 5.274], [7.393, 4.51, 10.039], [0.499, 6.216, 10.818], [0.204, 8.68, 6.051], [4.62, 8.454, 11.63], [8.152, 9.169, 13.651], [0.204, 1.41, 12.205], [0.514, 7.579, 9.909], [4.457, 6.346, 7.12], [7.416, 7.769, 14.364], [4.569, 8.222, 10.01], [7.862, 9.688, 6.22], [9.864, 2.401, 5.964], [1.208, 4.911, 10.061], [4.021, 10.445, 8.16], [7.293, 3.114, 5.552], [2.915, 6.08, 5.027], [0.882, 3.322, 9.645], [3.371, 5.82, 8.182], [4.822, 3.277, 6.471], [7.117, 3.914, 8.581], [8.415, 5.525, 13.961], [1.555, 5.878, 5.916], [7.967, 5.884, 10.643], [3.652, 4.265, 8.6], [3.831, 10.454, 5.04], [1.917, 5.953, 7.498], [3.85, 1.557, 8.249], [6.113, 4.17, 5.999], [1.258, 0.728, 11.078], [6.122, 8.383, 9.571], [5.679, 5.79, 14.105], [6.975, 9.387, 12.477], [1.891, 1.73, 5.893], [5.171, 9.845, 7.178], [1.805, 2.134, 10.333], [8.015, 0.734, 6.709], [0.844, 2.901, 6.397], [7.084, 6.329, 13.508], [9.223, 9.119, 5.542], [2.683, 10.059, 7.324], [0.941, 3.118, 8.011], [10.46, 8.989, 9.264], [7.621, 8.292, 8.993], [2.395, 0.167, 5.838], [9.474, 5.752, 11.175], [9.617, 8.789, 13.141], [8.362, 2.306, 6.53], [0.592, 10.339, 9.876], [4.749, 7.971, 5.121], [0.517, 7.113, 5.659], [4.431, 6.442, 5.506], [8.04, 6.775, 9.301], [0.293, 8.938, 7.658], [9.915, 3.054, 10.33], [5.069, 9.499, 5.579], [0.988, 0.379, 17.566], [6.199, 8.955, 19.837], [9.287, 8.801, 19.402], [3.768, 9.056, 22.18], [4.886, 7.307, 22.469], [6.251, 0.304, 23.942], [8.786, 5.4, 18.241], [3.767, 5.561, 22.181], [4.883, 0.306, 22.467], [2.434, 7.671, 18.538], [4.49, 3.781, 16.311], [7.549, 9.05, 23.57], [3.768, 2.058, 22.179], [0.238, 7.68, 20.236], [9.019, 5.553, 22.181], [6.295, 2.05, 21.983], [8.693, 0.3, 23.992], [9.998, 2.675, 15.406], [8.13, 5.335, 20.06], [2.301, 9.054, 23.574], [9.676, 3.722, 17.05], [3.444, 3.808, 23.993], [6.125, 6.029, 17.384], [5.696, 1.997, 18.42], [8.693, 3.798, 23.991], [4.883, 3.809, 22.467], [8.698, 7.302, 23.998], [7.546, 2.049, 23.568], [4.11, 0.904, 18.77], [9.308, 3.816, 20.512], [3.409, 0.192, 16.999], [2.298, 2.056, 23.569], [0.043, 5.655, 13.948], [1.002, 3.807, 23.943], [9.02, 9.05, 22.18], [2.314, 8.485, 20.311], [9.855, 5.463, 15.972], [10.137, 7.302, 22.472], [10.133, 3.801, 22.468], [1.049, 9.045, 21.99], [7.548, 5.551, 23.57], [7.713, 10.204, 19.445], [4.35, 6.818, 18.23], [3.45, 7.309, 24.0], [0.865, 1.365, 19.333], [4.175, 4.827, 18.784], [5.042, 0.078, 20.347], [9.738, 2.223, 18.542], [6.297, 9.048, 21.986], [6.256, 7.302, 23.943], [3.695, 5.817, 14.689], [2.707, 2.355, 18.946], [6.252, 3.805, 23.941], [2.298, 5.557, 23.573], [6.799, 3.987, 19.601], [1.045, 2.05, 21.985], [7.64, 3.412, 16.617], [2.887, 3.939, 17.497], [6.296, 5.552, 21.985], [5.369, 8.602, 18.119], [1.046, 5.55, 21.987], [1.02, 4.557, 17.726], [4.42, 7.551, 20.319], [3.444, 0.308, 23.992], [9.018, 2.049, 22.177], [10.158, 0.119, 20.312], [1.007, 7.301, 23.948], [1.002, 0.306, 23.943], [7.783, 7.522, 19.973], [5.988, 3.949, 17.61], [0.671, 7.286, 14.991], [10.134, 0.301, 22.468], [3.177, 6.091, 16.657], [1.391, 2.504, 14.112], [5.161, 0.763, 11.884], [5.769, 1.959, 14.116], [4.663, 10.157, 13.829], [2.138, 2.226, 16.304], [2.406, 10.345, 19.777], [2.105, 10.239, 11.98], [3.2, 7.478, 14.059], [7.847, 2.02, 19.891], [2.04, 0.67, 16.457], [9.48, 8.095, 17.582], [8.084, 10.402, 14.673], [1.416, 8.729, 13.445], [3.392, 1.93, 13.398], [8.322, 2.53, 12.557], [8.07, 6.701, 16.457], [4.708, 1.209, 13.361], [1.043, 6.594, 12.307], [0.885, 6.77, 17.068], [7.922, 2.018, 14.591], [0.114, 3.85, 12.826]]}, "structure_after_r2SCAN": {"cell_angstrom": [10.5, 10.5, 29.0], "elements": "Si O O Si O O Si O O O O O O O O O O O Si Si O Si O O O O Si Si O O Si O O Si Si O Si O Si Si O O O O Si Si O O O O O O O Si Si O O O Si Si Si O O Si O O O Si O O O Si O Hf Hf O Hf O O O Hf O O Hf O O O O O O Hf Hf Hf O O O O Hf O Hf Hf O O Hf Hf O O Hf O Hf Hf O Hf O Hf O Hf O O O O O Hf O O Hf O O O Hf O O O O O O O O O O O Hf O Hf O Tb O O O O O O O Tb P O O Tb O O Tb P O Tb Tb O", "tags": "1101100101110010011011110110010001000101000001111001001000110110100010101112221221122122211212112222111212211222211211112211221211212112212211121111111111111111111111", "positions_angstrom": [[5.576, 9.499, 12.352], [3.75, 6.874, 9.456], [6.627, 9.704, 5.144], [9.758, 2.65, 11.831], [7.23, 6.342, 11.883], [6.718, 4.893, 7.337], [4.509, 2.993, 8.05], [5.888, 2.907, 8.858], [7.6, 8.615, 7.435], [1.894, -0.239, 14.829], [2.17, 4.424, 14.27], [8.895, 9.125, 9.587], [5.556, 5.339, 5.0], [1.045, 4.351, 5.661], [3.952, 9.603, 9.512], [8.348, 3.036, 8.001], [1.243, 9.675, 5.274], [7.423, 4.489, 10.038], [0.594, 6.132, 10.737], [0.204, 8.68, 6.051], [4.692, 8.364, 11.596], [8.339, 8.903, 13.594], [0.102, 1.225, 12.064], [0.565, 7.511, 9.866], [4.457, 6.346, 7.12], [7.618, 7.54, 14.36], [4.605, 8.187, 9.974], [7.862, 9.688, 6.22], [9.864, 2.401, 5.964], [1.291, 4.838, 9.998], [4.021, 10.445, 8.16], [7.293, 3.114, 5.552], [2.915, 6.08, 5.027], [0.911, 3.267, 9.623], [3.371, 5.82, 8.182], [4.822, 3.277, 6.471], [7.117, 3.914, 8.581], [8.637, 5.338, 13.988], [1.555, 5.878, 5.916], [8.079, 5.833, 10.606], [3.652, 4.265, 8.6], [3.831, 10.454, 5.04], [1.917, 5.953, 7.498], [3.85, 1.557, 8.249], [6.113, 4.17, 5.999], [1.279, 0.65, 11.023], [6.162, 8.308, 9.549], [5.909, 5.515, 14.034], [7.13, 9.134, 12.456], [1.891, 1.73, 5.893], [5.171, 9.845, 7.178], [1.82, 2.081, 10.335], [8.015, 0.734, 6.709], [0.844, 2.901, 6.397], [7.297, 6.131, 13.496], [9.223, 9.119, 5.542], [2.683, 10.059, 7.324], [0.941, 3.118, 8.011], [10.487, 8.92, 9.249], [7.664, 8.251, 8.981], [2.395, 0.167, 5.838], [9.587, 5.654, 11.124], [9.774, 8.517, 13.01], [8.362, 2.306, 6.53], [0.697, 10.232, 9.834], [4.749, 7.971, 5.121], [0.517, 7.113, 5.659], [4.431, 6.442, 5.506], [8.13, 6.739, 9.274], [0.293, 8.938, 7.658], [9.929, 3.0, 10.249], [5.069, 9.499, 5.579], [1.432, -0.178, 17.304], [6.653, 8.437, 19.666], [9.759, 8.225, 19.291], [4.314, 8.48, 21.984], [5.431, 6.731, 22.272], [6.796, -0.272, 23.745], [9.205, 4.852, 18.102], [4.312, 4.985, 21.984], [5.429, -0.27, 22.27], [2.854, 7.062, 18.401], [4.912, 3.152, 16.285], [8.095, 8.474, 23.373], [4.314, 1.482, 21.982], [0.682, 7.064, 20.126], [9.564, 4.977, 21.984], [6.84, 1.474, 21.786], [9.239, -0.276, 23.795], [10.344, 2.217, 15.262], [8.547, 4.779, 19.917], [2.846, 8.478, 23.377], [10.132, 3.226, 16.931], [3.99, 3.232, 23.796], [6.57, 5.598, 17.309], [6.228, 1.361, 18.18], [9.239, 3.223, 23.794], [5.429, 3.233, 22.27], [9.244, 6.726, 23.801], [8.091, 1.473, 23.371], [4.735, 0.08, 18.376], [9.705, 3.247, 20.338], [3.797, -0.259, 16.574], [2.843, 1.48, 23.372], [0.302, 5.378, 13.813], [1.547, 3.231, 23.746], [9.566, 8.474, 21.984], [2.835, 7.901, 20.136], [10.285, 4.958, 15.812], [10.683, 6.726, 22.276], [10.679, 3.225, 22.271], [1.594, 8.469, 21.793], [8.094, 4.975, 23.373], [8.206, 9.629, 19.276], [4.774, 6.302, 18.002], [3.995, 6.733, 23.803], [1.407, 0.742, 19.071], [4.558, 4.384, 18.622], [5.579, -0.418, 20.196], [10.273, 1.684, 18.375], [6.842, 8.472, 21.789], [6.802, 6.726, 23.746], [3.9, 5.539, 14.407], [3.257, 1.656, 18.649], [6.797, 3.229, 23.744], [2.843, 4.981, 23.376], [7.179, 3.431, 19.482], [1.59, 1.474, 21.788], [8.061, 2.995, 16.504], [3.309, 3.309, 17.406], [6.841, 4.976, 21.788], [5.518, 8.485, 18.035], [1.592, 4.974, 21.79], [1.48, 4.068, 17.546], [4.977, 6.98, 20.11], [3.99, -0.268, 23.795], [9.563, 1.473, 21.98], [10.718, -0.485, 20.115], [1.552, 6.725, 23.752], [1.548, -0.27, 23.746], [8.209, 6.968, 19.795], [6.402, 3.423, 17.519], [0.846, 7.016, 14.879], [10.68, -0.275, 22.271], [3.647, 5.666, 16.407], [1.604, 2.129, 13.846], [5.444, 0.598, 11.821], [6.056, 1.737, 14.08], [4.835, 10.028, 13.761], [2.44, 1.795, 16.074], [2.953, 9.705, 19.499], [2.172, 10.31, 12.022], [3.378, 7.216, 13.893], [8.301, 1.454, 19.672], [2.408, 0.238, 16.165], [9.954, 7.548, 17.485], [8.331, 10.115, 14.631], [1.567, 8.503, 13.307], [3.723, 1.883, 13.269], [8.341, 2.524, 12.481], [8.525, 6.214, 16.288], [4.982, 1.072, 13.285], [1.232, 6.424, 12.193], [1.332, 6.275, 16.873], [8.212, 1.732, 14.498], [0.259, 3.624, 12.7]]}, "notes_on_the_results": {"known_limit": "Where our DFT code holds a lanthanide's 4f shell in the core, it uses pslibrary's PAW files with an added f projector. That projector was set by agreement with VASP, so a repeat in VASP isn't wholly independent. "}, "run_times": ["melt and quench of 2 cells with the learned potential PET-MAD, 64 runs (166 atoms): 2,420 to 5,360 s each on 4 vCPUs (AMD EPYC, Intel Xeon).", "r²SCAN relaxation in our DFT code, 128 runs (166 atoms): 146 to 1,028 s each on 16 vCPUs (AMD EPYC, Intel Xeon).", "HSE06 single point in our DFT code, 4 runs (166 atoms): 544 to 955 s each on 16 vCPUs (AMD EPYC, Intel Xeon)."]}